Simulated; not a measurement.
{"formula": "RbSrMgBr5", "space_group": "C2/c", "property": "spin–orbit splittings at the band edges", "method": {"name": "r²SCAN with spin–orbit coupling", "program": "dft", "known_error": "In our tests on 11 semiconductors with no atom heavier than tellurium, r²SCAN's split-off energies were typically 5% under the measured ones (in Carrier and Wei, arXiv:cond-mat/0403409), while its gaps are usually too narrow, and its spin splittings have had only one test against measurement (Sakano et al., arXiv:1205.3005)."}, "notes": ["The bands, and so the gap, were made self-consistent with spin–orbit coupling, with no atom moved.", "The crystal has an inversion, which with time reversal keeps every level twofold, so no band's spins are split.", "The remaining notes are on the crystal's structure and ground state.", "The gap of a halide in r²SCAN+rVV10 is typically 25 to 35% too narrow, by our tests."], "structure": {"cell": {"a": 9.553, "b": 13.034, "c": 10.387, "beta": 112.65}, "sites": [["Rb", "4e", 0, 0.3551, 0.25], ["Sr", "4a", 0, 0, 0], ["Mg", "4e", 0, 0.6841, 0.25], ["Br", "4e", 0, 0.1017, 0.25], ["Br", "8f", 0.1279, 0.209, 0.6287], ["Br", "8f", 0.1722, 0.4288, 0.9427]], "relaxed_in": "r²SCAN+rVV10", "starting_structure": "a calculated one from the Alexandria database"}, "values": {"r²SCAN_gap_without_the_coupling_eV": 4.97, "r²SCAN_gap_with_the_coupling_eV": 4.87, "valence_top_at": "Γ", "conduction_bottom_at": "Γ", "valence_spin_splitting_meV": 0, "valence_spin_splitting_coefficient_α_eV_Å": 0, "conduction_spin_splitting_meV": 0, "conduction_spin_splitting_coefficient_α_eV_Å": 0}, "ground_state": {"method": "r²SCAN+rVV10", "program": "dft", "energy_above_hull_meV_per_atom": 76, "magnetic_order": "none"}, "notes_on_the_results": {"notes": ["Without the coupling, neither edge is a threefold level that lies clear of the other bands, so no split-off energy is given."]}, "run_times": {"this_property": ["r²SCAN single point (16 atoms, 18 k-points): 19 s on 4 vCPUs (Intel Xeon).", "r²SCAN single point (16 atoms, 84 k-points): 12 s on 16 vCPUs (Intel Xeon).", "r²SCAN single point with band energies (16 atoms, 18 k-points, bands at 58 k-points): 19 s on 16 vCPUs (Intel Xeon).", "r²SCAN single point with band energies (16 atoms, 18 k-points, bands at 5 k-points): 20 s on 4 vCPUs (Intel Xeon).", "r²SCAN+SOC single point with band energies (16 atoms, 18 k-points, with a search for the band edges over many further k-points): 17 s on 16 vCPUs (Intel Xeon).", "Together these used 15 vCPU-minutes."]}}